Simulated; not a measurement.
{"formula": "Ti2MoRu", "space_group": "P4/mmm", "property": "Bader charges", "method": {"name": "r²SCAN, with Bader's analysis of the density", "program": "our DFT code", "known_error": "In our tests on over 100 crystals, our DFT code's and VASP's mean charges of an element differed by 0.01 e in the median, and by about 0.3 e at most, in perchlorates, where our DFT code's match a calculation with all the electrons."}, "notes": ["A Bader charge is not an oxidation state: in a salt it's usually smaller, and in an alloy it also counts how the atoms share the space.", "Our own script averages the atoms' charges, and gives any maximum of the density on a bond between two like atoms of a non-metal or metalloid to those atoms.", "Electrons between the atoms, as in an electride, count as an atom's unless the density has a maximum there."], "values": {"mean_charges_e": {"Ti": 1.24, "Mo": -0.87, "Ru": -1.61}, "mean_basin_volumes_Å3": {"Ti": 9.8, "Mo": 19.4, "Ru": 20.9}}, "structure": {"cell": {"a": 4.406, "c": 3.088}, "sites": [["Ti", "2e", 0, 0.5, 0.5], ["Mo", "1a", 0, 0, 0], ["Ru", "1c", 0.5, 0.5, 0]], "relaxed_in": "r²SCAN", "starting_structure": "a calculated one from the Alexandria database"}, "ground_state": {"method": "r²SCAN", "program": "our DFT code", "energy_above_hull_meV_per_atom": 76, "magnetic_order": "none"}, "run_times": {"this_property": ["Our DFT code, r²SCAN single point with Bader charges (4 atoms, 3,388 k-points): 19 s on 4 vCPUs (AMD EPYC)."]}}